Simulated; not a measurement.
{"formula": "FeS2", "space_group": "Pa-3", "property": "the band gap in LAK, TASK, mTASK or HLE17, semilocal stand-ins for a hybrid", "method": {"name": "a meta-GGA made for gaps, starting from the crystal as relaxed in r²SCAN", "program": "VASP 6.6.1", "settings": {"functional": "HLE17"}, "run_in": "HLE17", "in_general": "Each meta-GGA is self-consistent on the ground state's structure and magnetic order, without spin–orbit coupling. Against measured gaps, our mean signed errors for s–p semiconductors and for insulators over 4.5 eV were: TASK +0.1 and −0.5 eV, mTASK +0.4 and +0.5, LAK −0.2 and −2.4, HLE17 −0.3 and −1.7, and r²SCAN −0.6 and −2.5. All were low for oxides with empty d shells, and TASK averaged −0.7 in oxides and fluorides. VASP gives the levels, and our own scripts find the band edges. Any check in GPAW calls Libxc through a wrapper of our own for LAK and HLE17, and makes some of its PAW files afresh.", "caveats": ["HLE17's authors scaled its exchange and correlation empirically, partly to match semiconductors' measured band gaps, and this crystal may have been among those used."]}, "structure": {"cell": {"a": 5.403}, "sites": [["Fe", "4a", 0, 0, 0], ["S", "8c", 0.385, 0.385, 0.385]], "relaxed_in": "r²SCAN", "starting_structure": "a measured one from the Crystallography Open Database"}, "values": {"band_gap_in_HLE17_in_eV": 1.28, "excess_of_the_least_direct_gap_over_the_band_gap_in_HLE17_in_eV": 0.1}, "notes_on_the_results": {"notes": ["Band gap in HLE17, by VASP, on the structure that r²SCAN gave: 1.28 eV, indirect, from a point near k = (0.44, 0, 0) to Γ. The least direct gap is 1.38 eV, at Γ. Here k is in the reciprocal axes of the conventional cell.", "Band gap in r²SCAN itself, by our DFT code in the ground state: 0.91 eV, indirect, from a point near k = (0.45, 0, 0) to Γ."]}, "run_times": {"this_calculation": ["VASP, HLE17 ground state and band-edge search (12 atoms, 108 k-points): 3.3 min on 16 vCPUs (AMD EPYC)."]}}